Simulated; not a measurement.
{"formula": "Hf4Mn3Ru", "space_group": "P4/mmm", "property": "electric field gradients and quadrupole couplings", "method": {"name": "r²SCAN", "program": "dft", "known_error": "In our tests on 74 crystals, none a known magnet or with a U, 83 quadrupole couplings lay typically 10% from the measured ones, but small ones can be far off, and in four salts with nearly degenerate d orbitals Fe's Mössbauer splittings were mostly 1.6 to 3 times too large."}, "notes": ["The gradients are for atoms at rest. Vzz is the tensor's principal value of largest size. A coupling is the size of eQVzz/h, for the isotope's tabulated quadrupole moment Q (Stone, IAEA, INDC(NDS)-0833, 2021). A site's number counts its element's sites in the structure's order.", "Spin–orbit coupling is left out, which can move the gradients at and beside Hf. In our tests it moved some heavy elements' by next to nothing, and Bi's in Bi₂Se₃ by over half.", "The gradients are those of the magnetic state, whose order, uneven filling of the orbitals or slight distortion can give a site a gradient or an asymmetry that the structure's symmetry forbids. Where it makes a site's atoms differ, the largest is given. An NQR line leaves out the hyperfine field of that order, which would split it.", "The remaining notes are on the crystal's structure and ground state.", "r²SCAN can give a metal moments that are too large, or that the real one lacks, and can choose the wrong order.", "r²SCAN's large moments on Mn made several metals' volumes over 5% too large in our tests."], "caution": "Some of these results are doubtful; see the notes after them.", "values": {"sites": {"Hf1": {"Vzz_1e21_V_per_m2": 5.99, "asymmetry": 0.0, "isotope": "177Hf", "quadrupole_coupling_size_MHz": 488, "highest_NQR_line_MHz": 105}, "Hf2": {"Vzz_1e21_V_per_m2": -2.64, "asymmetry": 0.0, "isotope": "177Hf", "quadrupole_coupling_size_MHz": 215, "highest_NQR_line_MHz": 46.1}, "Mn1": {"Vzz_1e21_V_per_m2": -1.49, "asymmetry": 0.0, "Vzz_axis": "along c (towards a neighbouring Mn)", "isotope": "55Mn", "quadrupole_coupling_size_MHz": 11.9, "highest_NQR_line_MHz": 3.57}, "Mn2": {"Vzz_1e21_V_per_m2": 1.3, "asymmetry": 0.0, "Vzz_axis": "along c", "isotope": "55Mn", "quadrupole_coupling_size_MHz": 10.4, "highest_NQR_line_MHz": 3.11}, "Ru": {"Vzz_1e21_V_per_m2": -1.52, "asymmetry": 0.0, "isotope": "101Ru", "quadrupole_coupling_size_MHz": 16.9, "highest_NQR_line_MHz": 5.06}}}, "structure": {"cell": {"a": 3.197, "c": 12.868}, "sites": [["Hf", "2g", 0, 0, 0.1363], ["Hf", "2g", 0, 0, 0.3731], ["Mn", "1c", 0.5, 0.5, 0], ["Mn", "2h", 0.5, 0.5, 0.2487], ["Ru", "1d", 0.5, 0.5, 0.5]], "relaxed_in": "r²SCAN", "starting_structure": "a calculated one from the Alexandria database"}, "ground_state": {"method": "r²SCAN", "program": "dft", "energy_above_hull_meV_per_atom": 101, "magnetic_order": "ferromagnetic", "kind_of_order_is_decided_in_this_method": false}, "notes_on_the_results": {"notes": ["By Löwdin's projections, Mn1's d orbitals hold 5.65 electrons, and dxy + dx²−y² − (dxz + dyz)/2 − dz² is +0.06, with z along the axis of Vzz; Mn2's d orbitals hold 6.03 electrons, and dxy + dx²−y² − (dxz + dyz)/2 − dz² is −0.02, with z along the axis of Vzz. These counts move charge from anions to cations, so they compare only between sites with like neighbours, and to about 0.03 electron. A positive imbalance makes Vzz more positive, but uneven p orbitals, which aren't counted, often outweigh it.", "At Hf1, Hf2 and Ru, a coarser mesh of k-points may change the gradient by up to a quarter, or by 0.04 × 10²¹ V/m² where it is small.", "The remaining notes are on the crystal's structure and ground state.", "The magnetic order is undecided, since the lowest states are too close to rank with confidence."]}, "run_times": {"this_property": ["r²SCAN single point with electric field gradients, 2 runs (8 atoms, spin-polarised): 58 s (1,452 k-points) and 96 s (3,240 k-points) on 16 vCPUs (AMD EPYC).", "r²SCAN single point (8 atoms, 784 k-points, spin-polarised): 2.9 min on 4 vCPUs (AMD EPYC).", "Together these used 53 vCPU-minutes."]}}